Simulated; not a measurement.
{"formula": "CdGeP2", "space_group": "I-42d", "property": "the electronic and static permittivities, Born charges and optical vibrations at Γ", "method": {"name": "the dielectric response, starting from the crystal as relaxed in revPBE+D3", "program": "our DFT code", "run_in": "revPBE+D3", "as_run": ["Our DFT code calculated the response to a field and the vibrations at Γ by perturbation theory in revPBE+D3, for the relaxed crystal. The k-mesh may be coarse for the vibrations. It wasn't refined further, since a small error in their forces would change the static permittivity by under 4%."], "by_quantity": ["birefringence: revPBE+D3, of the electrons alone, at long wavelengths; in size", "refractive index: revPBE+D3, of the electrons alone, at long wavelengths"], "in_general": "Perturbation theory gives the electronic permittivity and, except in most magnets, the Born charges. Where it can't take the ground state's functional, another stands in. Harmonic vibrations give the ions' part. Against measurements, r²SCAN's electronic permittivity was typically 5% off (HSE06's 2%), at worst 31% high or 66% low, and the top frequency 3%. Across 120 crystals, r²SCAN's static permittivity was typically 4% off below 20, and 21% above. Our DFT code gives the electrons' response and force constants. A repeat uses VASP. Our own scripts take slopes where runs give only forces or Berry phases, impose symmetry and sum rules, find the modes, and apply Gonze and Lee's formulas.", "caveats": ["In our tests r²SCAN's ε∞ was 7% above measurement in GaAs, but 29% in Cu₂O, whose band edge has d states."]}, "notes": ["Our DFT code calculated the response to a field and the vibrations at Γ by perturbation theory in revPBE+D3, for the relaxed crystal. The k-mesh may be coarse for the vibrations. It wasn't refined further, since a small error in their forces would change the static permittivity by under 4%."], "caution": "Some of these results are doubtful; see the notes after them.", "structure": {"cell": {"a": 5.715, "c": 10.711}, "sites": [["Cd", "4a", 0, 0, 0], ["Ge", "4b", 0, 0, 0.5], ["P", "8d", 0.2816, 0.25, 0.125]], "relaxed_in": "revPBE+D3", "starting_structure": "a measured one from the Crystallography Open Database"}, "values": {"electronic_permittivity": 11.84, "static_permittivity": 14.0, "refractive_index": 3.441, "birefringence": 0.02, "lowest_optical_vibration_at_Γ_in_cm⁻¹": 54, "highest_vibration_at_Γ_without_the_longitudinal_shift_in_cm⁻¹": 396, "highest_vibration_at_Γ_with_the_longitudinal_shift_in_cm⁻¹": 405}, "notes_on_the_results": {"notes": ["Electronic permittivity ε∞, with the ions held: 11.80 in the plane of a and b and 11.93 along c, with a mean of 11.84. Well below the gap and above the vibrations, the mean gives a refractive index of 3.441, and the birefringence is 0.020, with the higher index for a field along c. In revPBE+D3, whose gaps are usually too narrow, the least direct gap is only 1.05 eV, so the index and the figures that follow from it may be too large. In our tests r²SCAN's ε∞ was 7% above measurement in GaAs, but 29% in Cu₂O, whose band edge has d states.", "Born charges in e, as means over directions: Cd +1.93 (principal values +1.65, +2.07 and +2.07), Ge +2.28, P −2.11 (principal values −2.34, −2.07 and −1.91).", "Static permittivity, with the ions free and the cell held: 14.0 in the plane of a and b and 14.0 along c, with a mean of 14.0. Of the 2.17 that the ions add to the mean, 0.65 comes from the vibration at 356 cm⁻¹ (kinetic energy 69% P and 29% Ge), 0.51 from that at 291 cm⁻¹ (82% P and 11% Cd) and 0.33 from that at 293 cm⁻¹ (84% P and 16% Cd). The lowest vibration that adds 0.1 or more is at 183 cm⁻¹ (55% Ge, 34% Cd and 11% P), and adds 0.16. The polar vibrations' mean frequency, weighted by what each adds and taken over inverse squares, is 272 cm⁻¹. That leaves out those under 115 cm⁻¹, which together add only 0.03.", "Optical vibrations at Γ, without the longitudinal shift, in cm⁻¹: 54* (×2), 82, 83*, 115* (×2), 183* (×2), 222, 291*, 293* (×2), 300, 320, 356* (×2), 358, 374, 386* (×2), 396*. Those marked * are infrared-active. The lowest one's kinetic energy is 76% Cd and 17% P, and the highest one's 80% P and 20% Ge. With the field that a long polar wave brings, the highest frequency in any direction is 405 cm⁻¹."], "on_the_method": {"caveats": ["In revPBE+D3, whose gaps are usually too narrow, the least direct gap is only 1.05 eV, so the index and the figures that follow from it may be too large."]}}, "run_times": {"this_calculation": ["Our DFT code, revPBE+D3 DFPT Γ-point phonons, permittivity and Born charges with their ground state (8 atoms, 147 k-points, 1,080-point non-uniform k-mesh for the field's response in a reduced basis): 4.0 min on 16 vCPUs (AMD EPYC)."]}}